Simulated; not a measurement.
{"formula": "NaNb3O8", "space_group": "Ibam", "property": "elastic stiffness", "method": {"name": "r²SCAN, from the stresses under strains of about 1% with the atoms relaxed, at 0 K", "program": "dft", "known_error": "In our tests of r²SCAN on semiconductors and insulators without moments, the bulk modulus was typically 6% from the measured one (167 crystals), and the shear modulus 4%, mostly too high (57)."}, "notes": ["The constants are the independent ones, in Voigt's notation, with x along a and y in the plane of a and b.", "The first three moduli are a polycrystal's, as Hill's means of Reuss's and Voigt's bounds, and they give the sound speeds and the Debye temperature. The hydrostatic bulk modulus is a single crystal's, in the limit of zero pressure. The minimum conductivity is Cahill's estimate of what vibrations alone would carry in the same solid fully disordered, at high temperature, and isn't the crystal's.", "An elastically stable crystal can still have unstable vibrations.", "The remaining notes are on the crystal's structure and ground state.", "A real form can lie above another if it is made at high pressure or temperature. DFT can also misrank two forms, as r²SCAN puts rutile above anatase, and hcp Co above bcc.", "The gap in r²SCAN is typically 20 to 30% too narrow, by our tests."], "caution": "Some of these results are doubtful; see the notes after them.", "structure": {"cell": {"a": 7.35, "b": 10.272, "c": 7.089}, "sites": [["Na", "4a", 0, 0, 0.25], ["Nb", "4b", 0.5, 0, 0.25], ["Nb", "8j", 0.2467, 0.2371, 0], ["O", "8j", 0.0183, 0.1653, 0], ["O", "8j", 0.1038, 0.5789, 0], ["O", "16k", 0.1992, 0.3619, 0.1995]], "relaxed_in": "r²SCAN", "starting_structure": "a measured one from the Crystallography Open Database"}, "values": {"bulk_modulus_GPa": 188, "shear_modulus_GPa": 52.9, "young_modulus_GPa": 145, "poisson_ratio": 0.37, "elastically_stable": true, "elastic_constants_GPa": {"C11": 254, "C12": 131, "C13": 125, "C22": 315, "C23": 169, "C33": 294, "C44": 11.4, "C55": 63.0, "C66": 129}, "density_g_per_cm3": 5.33, "hydrostatic_bulk_modulus_GPa": 186, "bulk_modulus_bounds_GPa": [186, 190], "shear_modulus_bounds_GPa": [35.9, 69.8], "universal_anisotropy_index": 4.7, "bulk_over_shear_modulus": 3.56, "young_moduli_along_x_y_z_GPa": [185, 200, 188], "linear_compressibilities_along_x_y_z_per_TPa": [2.48, 1.28, 1.61], "longitudinal_sound_speed_km_per_s": 6.97, "transverse_sound_speed_km_per_s": 3.15, "mean_sound_speed_km_per_s": 3.55, "debye_temperature_K": 473, "minimum_lattice_thermal_conductivity_W_per_m_K": 1.5}, "ground_state": {"method": "r²SCAN", "program": "dft", "energy_above_hull_meV_per_atom": 13, "magnetic_order": "none"}, "notes_on_the_results": {"notes": ["The crystal is so anisotropic that its polycrystal's shear modulus, and what follows from that, is only a rough guide.", "The remaining notes are on the crystal's structure and ground state.", "The crystal lies 13 meV per atom above another structure of this formula, one built by analogy with a form of LiNb₃O₈, in space group P2_1/c."]}, "run_times": {"this_property": ["r²SCAN relaxation in a fixed cell for the elastic constants, 4 runs (24 atoms, 72 k-points): from 8 s (3 steps) to 22 s (6 steps) on 16 vCPUs, summing to 58 s.", "r²SCAN relaxation in a fixed cell for the elastic constants (24 atoms, 72 k-points, 6 steps): 73 s on 4 vCPUs (Intel Xeon Platinum 8259CL).", "r²SCAN relaxation in a fixed cell for the elastic constants, 2 runs (24 atoms, 72 k-points, 6 steps): 4 s each on one H100 GPU.", "Together these used 20 vCPU-minutes and 7 s of an H100."]}}